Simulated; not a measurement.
{"formula": "CdSeO4", "space_group": "Pmn2_1", "property": "lattice thermal conductivity", "of": {"temperature_K": 300}, "method": {"name": "the phonons' Boltzmann equation with three-phonon, four-phonon and isotope scattering, and wave-like tunnelling between branches, on forces from r²SCAN", "program": "The DFT code, phono3py 4.13 and FourPhonon 1.3, with our own scripts for the force constants", "known_error": "In our test of r²SCAN near 300 K on 7 crystals with such strongly damped phonons, it was typically a factor of 1.4 from the measured value, and mostly too low."}, "notes": ["The crystal is taken as perfectly ordered, and any mixing of its elements on one kind of site, as in a solid solution, would usually lower the conductivity, and greatly if their masses differ widely.", "The conductivity is a mean over directions, for the perfect lattice as it is at 0 K, whether or not that survives to this temperature.", "The force constants were fitted to the forces in 118 randomly displaced supercells, with Born charges found by perturbation theory with r²SCAN.", "The strongest bonds set the cubic forces' share, which says little of a loosely held atom.", "The carriers' medians are weighted by the heat that each mode carries, and that of the free path needn't be the product of the other two. These medians follow whichever modes still carry the heat, so more scattering can raise them.", "Branches are counted from the lowest at each wavevector.", "The phonons' mesh has 847 wavevectors, and a listed mode's share of the heat is that of all its equivalent wavevectors together. The modes nearest Γ also stand for the longer waves that the mesh misses, so their shares, and those of the lowest frequencies, depend on the mesh. The four-phonon rates are sampled at random, so the lifetime and share of a mode that is scattered mostly that way can be far off.", "Tunnelling between branches is in the conductivity, and is left out of the shares of the heat and of the medians.", "An element's sites are numbered in the order in which the structure lists them.", "Wavevectors q are in the reciprocal axes of the conventional cell.", "The remaining notes are on the crystal's structure and ground state.", "The gap in r²SCAN is typically 20 to 30% too narrow, by our tests."], "caution": "Some of these results are doubtful; see the notes after them.", "structure": {"cell": {"a": 6.602, "b": 4.948, "c": 4.968}, "sites": [["Cd", "2a", 0, 0.1024, 0], ["Se", "2a", 0, 0.653, 0.4604], ["O", "2a", 0, 0.3308, 0.3901], ["O", "2a", 0, 0.6895, 0.7883], ["O", "4b", 0.1958, 0.8082, 0.3179]], "relaxed_in": "r²SCAN", "starting_structure": "a calculated one from the Materials Cloud three-dimensional crystals database, as copied in the data set Massive Atomic Diversity"}, "values": {"conductivity_W_per_m_K": 1.8, "conductivity_by_axis_W_per_m_K": {"a": 1.6, "b": 1.7, "c": 2.0}, "isotopically_pure_conductivity_W_per_m_K": 1.8, "conductivity_in_100_nm_grains_W_per_m_K": 1.4, "conductivity_by_axis_within_one_100_nm_grain_W_per_m_K": {"a": 1.3, "b": 1.4, "c": 1.5}, "frequency_below_which_heat_is_carried_in_100_nm_grains_cm-1": {"50%": 55, "90%": 131}, "percent_of_heat_by_the_lowest_three_branches_in_100_nm_grains": 63, "lattice_thermal_diffusivity_mm2_per_s": 0.77, "isochoric_heat_capacity_MJ_per_m3_K": 2.3, "heat_carriers": {"median_free_path_nm": 9.1, "median_speed_km_per_s": 2.0, "median_lifetime_ps": 5.6, "percent_of_heat_capacity_that_carries_half_the_heat": 1.0}, "frequency_below_which_heat_is_carried_cm-1": {"50%": 44, "90%": 111}, "percent_of_heat_by_frequency_cm-1": {"0 to 20": 16, "20 to 40": 29, "40 to 60": 17, "60 to 80": 13, "80 to 100": 12, "100 to 120": 3, "120 to 140": 2, "140 to 160": 1, "160 to 180": 1, "over 180": 4}, "percent_of_heat_by_branch": {"1": 21, "2": 19, "3": 30, "4": 9, "5": 6, "6": 3, "7 to 36": 11}, "modes_that_carry_the_most_heat": [{"branch": 3, "at": "q = (0, 0, 1/11)", "equivalent_wavevectors": 2, "frequency_cm-1": 27, "speed_km_per_s": 4.2, "lifetime_ps": 42, "percent_of_heat": 5.0}, {"branch": 3, "at": "q = (1/7, 0, 1/11)", "equivalent_wavevectors": 4, "frequency_cm-1": 41, "speed_km_per_s": 3.9, "lifetime_ps": 14, "percent_of_heat": 2.7}, {"branch": 3, "at": "q = (0, 1/11, 0)", "equivalent_wavevectors": 2, "frequency_cm-1": 24, "speed_km_per_s": 3.6, "lifetime_ps": 26, "percent_of_heat": 2.4}, {"branch": 3, "at": "q = (1/7, 0, 0)", "equivalent_wavevectors": 2, "frequency_cm-1": 32, "speed_km_per_s": 3.9, "lifetime_ps": 18, "percent_of_heat": 2.3}, {"branch": 1, "at": "q = (1/7, 0, 1/11)", "equivalent_wavevectors": 4, "frequency_cm-1": 17, "speed_km_per_s": 2.5, "lifetime_ps": 27, "percent_of_heat": 2.2}, {"branch": 1, "at": "q = (1/7, 0, 0)", "equivalent_wavevectors": 2, "frequency_cm-1": 14, "speed_km_per_s": 2.0, "lifetime_ps": 67, "percent_of_heat": 2.2}, {"branch": 2, "at": "q = (0, 1/11, 1/11)", "equivalent_wavevectors": 4, "frequency_cm-1": 19, "speed_km_per_s": 2.1, "lifetime_ps": 40, "percent_of_heat": 2.2}, {"branch": 3, "at": "q = (1/7, 1/11, 0)", "equivalent_wavevectors": 4, "frequency_cm-1": 39, "speed_km_per_s": 3.7, "lifetime_ps": 11, "percent_of_heat": 2.0}], "heat_capacity_weighted_anharmonic_linewidth_percent_of_frequency": 4.8, "cubic_forces_at_classical_thermal_displacements_percent_of_harmonic": 15, "four_phonon_percent_of_heat_carrying_phonons_scattering": 18, "tunnelling_percent_of_conductivity": 14}, "ground_state": {"method": "r²SCAN", "program": "dft", "energy_above_hull_meV_per_atom": 8, "magnetic_order": "none"}, "notes_on_the_results": {"notes": ["The conductivity would be 21% higher without four-phonon scattering, and unchanged in the relaxation-time approximation.", "Our own correction for the longest sound waves, which phono3py's mesh samples poorly, gives 12% of the conductivity.", "The grains' walls are taken to scatter every phonon. The conductivity in grains includes 0.26 W/(m K) of tunnelling, which was calculated again with the walls' scattering added to the modes' widths. The values by axis within one grain include tunnelling.", "Tunnelling isn't calculated again for the mean values without four-phonon scattering and with one isotope of each element, but is held at 0.26 W/(m K).", "By the fitted force constants, the lowest optical mode at Γ is 66 cm⁻¹, moving the atoms mostly along a, with 63% of its kinetic energy on Cd, 21% on Se and 16% on O (15% on O3); and the lowest mode of the waves that double the cell, at q = (1/2, 1/2, 0), is 40 cm⁻¹, with 55% of its kinetic energy on Cd, 23% on Se and 22% on O (11% on O3). Under 40 cm⁻¹ the fit can be off by tens of cm⁻¹, and can hide a weak instability. A mode can be low because its atoms are heavy, so these shares needn't show which atom is held most loosely.", "At 300 K its phonons are strongly damped. Heat then also shifts their frequencies, which is left out, and can change the value by a third or more.", "A separate calculation of its harmonic spectrum, by frozen waves, found no imaginary mode at its own wavevectors.", "The remaining notes are on the crystal's structure and ground state.", "The crystal lies 8 meV per atom above another structure of this formula, one from the Materials Project in space group Cmcm."]}, "run_times": {"this_property": ["Drawing of randomly displaced supercells: 2 s on 4 vCPUs (Intel Xeon).", "r²SCAN single point, 44 runs: from 6 s (36 atoms, 18 k-points) to 18 s (60 atoms, 2×2×2 k-mesh) on 16 vCPUs, summing to 7.8 min.", "r²SCAN single point, 78 runs: from 12 s (36 atoms, 2×2×2 k-mesh) to 41 s (48 atoms, 2×2×2 k-mesh) on 4 vCPUs (AMD EPYC), summing to 29 min.", "r²SCAN DFPT permittivity and Born charges with their ground state (12 atoms, 72 k-points, further k-points of its own for the field's response): 14 s on 16 vCPUs (AMD EPYC).", "phono3py and FourPhonon, phonon Boltzmann transport with three-phonon scattering and randomly sampled four-phonon processes, after a fit of force constants to given forces (12 atoms, 847 three-phonon q-points): 5.2 min on 16 vCPUs (AMD EPYC).", "Together these used 5.5 vCPU-hours."]}}